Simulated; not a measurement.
{"compound": "Os(cod)(C7H7F)", "formula": "C15H19FOs", "g_per_mol": 408.5, "ligands_with_charges_guessed_from_their_bond_lengths": {"cod": "C1CC=CCCC=C1, bound by 4 C in the start", "C7H7F": "Cc1ccc(F)cc1, bound by 6 C in the start"}, "crystal": "This packing is hypothetical. The start is the measured structure of Ru(cod)(C7H7F) (at 140 K, Renfrew et al., 2009, doi:10.1021/om900345n; COD 4069667), with its Ru replaced by Os. A real crystal of the compound, if there is one, may pack or join in another way, which would probably make it less volatile. Some of its sites were disordered, and only one of each was kept. As it's used here, it's in P2_1/c and is made of molecules, with 4 C15H19FOs in a primitive cell.", "method": "Plane-wave PAW DFT in VASP 6.6.1, at 520 eV, without spin–orbit coupling. rev-vdW-DF2 relaxed the crystal, with its cell and in its starting symmetry unless a mode at Γ proved clearly unstable, and the free molecule. r²SCAN-D4, r²SCAN+rVV10 and, in all but the dearest crystals, PBE0-D4 are single points on those structures. The compound is taken to stay this crystal and to evaporate whole: melting, other crystal forms, the loss of a ligand and decomposition weren't calculated, so a value doesn't show that it can be sublimed. Each molecule is in a cube that keeps it over 9 Å from its images, with a dipole correction. The crystal's k-mesh is 2×2×2 for its energies, in a primitive cell of 8.3×12.8×12.1 Å, and repeats over at least 10.5 Å for its relaxation. PBE0's exact exchange is cut off at 7 Å in both phases. No larger or smaller molecule was tried in the vapour. Every method shares rev-vdW-DF2's harmonic vibrations. The crystal has no thermal expansion or disorder, which overstates the entropy of sublimation and the pressure. The gas is ideal, with one conformer and any mirror image. Above its melting point the real pressure is the liquid's, which is lower. The vibrations come from finite differences, of 0.007 Å in the gas and 0.007 Å in the crystal, in a cell of 288 atoms at one k-point, with Phonopy and no dipole–dipole correction. Imaginary modes count as real, and none as under 8 cm⁻¹. By our own approximation, each group that can turn has a weak further spring, so that its entropy tends to a free rotor's and doesn't grow without limit.", "known_errors": ["In a check against measurements, rev-vdW-DF2 met our marks for enthalpies and temperatures, but missed our mark for changes between like compounds. They're mostly halides, carbonyls, cyclopentadienyls and β-diketonates, with no amide or alkoxide. Some vibrations, single points and gases' shapes were redone after its first scores.", "On 69 measured crystals the enthalpy's mean error was 13% in rev-vdW-DF2, 13% in r²SCAN-D4, 19% in r²SCAN+rVV10 and 11% in PBE0-D4, with biases of +8%, +3%, +17% and +3%. Part of that is the measurements', as two of one compound differ by 13% on average, in the 39 that have several. In rev-vdW-DF2 the change between 92 like pairs was off by 14 kJ/mol (81% of its mean size), with the right sign in 40 of the 53 changes of 10 kJ/mol or more.", "On 29, the kelvins at which a measured pressure is reached were off by 8%, 12%, 8% and 12%, in that order of methods, and the pressures by a mean 1.0, 1.6, 1.0 and 1.7 powers of ten. For the 16 metal-organics, hypothetical packings included, log10 of the calculated pressure over the measured one averaged +1.2, +1.9, +0.1 and +2.4, and 9 M(acac)3's entropies of sublimation were 12 to 20% too high, which r²SCAN+rVV10's high enthalpies offset.", "Hypothetical packings were off by 24% in 25 enthalpies and 15% in 6 temperatures, in rev-vdW-DF2. The worst temperature, ZrBr4's, was off by -44%.", "A second DFT program, our DFT code, repeated 44 early crystals' static energies on the same structures. It differed by a mean 1.5% in r²SCAN+rVV10, but was always lower in rev-vdW-DF2: by 4 to 7% for compounds with carbon, and by up to 18% for halides.", "In small crystals, 680 eV (six tested) or finer grids (five) moved the static energies by 0.6% at most. Another 3 Å on the least vacuum and the mesh's least repeat (eleven) moved them by up to 0.3%, or 2% in SbI3. A larger cell for the vibrations moved six crystals' entropies by up to 1.6%, and their lowest optical modes by up to 7%, but in 39 whose first cell had forces of over 0.04 eV/Å it moved the entropy by up to 6%, and in 17 of those a low mode by 10 to 58%. ", "For a random 30 early molecules of over 35 atoms, a longer search of the gas's shapes, from another seed, gained at most 0.6 kJ/mol (0.3% of the static energy). "], "spin": {"net_unpaired_electrons": "0", "about": "No other spin of the crystal's own molecule was calculated."}, "sublimation": [{"change": "Os(cod)(C7H7F), crystal → Os(cod)(C7H7F), gas", "static_energy_kJ_per_mol": {"rev-vdW-DF2": 113.0, "r²SCAN-D4": 104.2, "r²SCAN+rVV10": 122.2, "PBE0-D4": 99.5, "range": "22.7 kJ/mol, 21% of their mean size"}, "enthalpy_at_298_K_kJ_per_mol": {"rev-vdW-DF2": 107.7, "r²SCAN-D4": 98.8, "r²SCAN+rVV10": 116.9, "PBE0-D4": 94.2, "range": "22.7 kJ/mol, 22% of their mean size"}, "entropy_at_298_K_and_1_bar_J_per_mol_K": 217, "zero_point_change_kJ_per_mol": -3.3}], "vapour_pressure_over_the_crystal": {"°C": [25, 75, 125, 175], "log10_Pa": {"r²SCAN-D4": [-1.0, 1.5, 3.3, 4.8], "r²SCAN+rVV10": [-4.1, -1.2, 1.0, 2.7], "PBE0-D4": [3.9, 5.3]}, "K_at_which_it_is_133_Pa_(1_Torr)": {"rev-vdW-DF2": 397, "r²SCAN-D4": 364, "r²SCAN+rVV10": 431, "PBE0-D4": 346, "range": "85 K, 22% of their mean size"}}, "parts_of_the_first_static_energy_kJ_per_mol": {"parting_the_rigid_molecules_in_rev-vdW-DF2": 114.7, "their_relaxing_in_the_gas_in_rev-vdW-DF2": -1.6, "the_D4_term_of_r²SCAN-D4": 67.2, "the_D4_term_of_PBE0-D4": 109.0}, "in_rev-vdW-DF2": {"mean_bonds_Å": {"relaxed_crystal": {"Os–C": 2.213}, "gas": {"Os–C": 2.212}}, "crystal": {"density_g_per_cm3": 2.238, "short_contacts_between_molecules_Å": {"C···H": 2.59, "H···H": 2.19, "C···C": 3.49}, "lowest_optical_modes_at_Γ_cm-1": "26 31 34 36 40 41 43 46 47 49 51 53", "space_group": "P2_1/c", "hall_symbol": "-P 2ybc", "cell_Å_and_degrees": [12.764, 8.345, 12.119, 90.0, 110.049, 90.0], "fractional_sites": "Os 0.2502 0.8197 0.6079; F 0.3995 0.5459 0.5295; C 0.0289 0.6633 0.6791; C 0.3826 0.0755 0.5251; C 0.3329 0.1372 0.7506; C 0.2641 0.1453 0.4846; C 0.2047 0.1441 0.7077; C 0.3988 0.9463 0.6181; C 0.3740 0.9741 0.7246; C 0.1803 0.0260 0.5025; C 0.1514 0.0271 0.6081; C 0.3300 0.5900 0.6866; C 0.2074 0.6150 0.4786; C 0.2363 0.6175 0.7250; C 0.1152 0.6465 0.5189; C 0.3108 0.5776 0.5648; C 0.1277 0.6371 0.6406; H 0.9982 0.5471 0.6993; H 0.0512 0.7363 0.7595; H 0.9599 0.7221 0.6101; H 0.4463 0.1719 0.5558; H 0.3975 0.0200 0.4492; H 0.3672 0.1591 0.8461; H 0.3667 0.2336 0.7100; H 0.2382 0.1765 0.3909; H 0.2615 0.2585 0.5309; H 0.1739 0.2682 0.6819; H 0.1763 0.1120 0.7812; H 0.4679 0.8636 0.6248; H 0.4258 0.9093 0.8034; H 0.1129 0.9924 0.4212; H 0.0644 0.9969 0.5971; H 0.4143 0.5726 0.7492; H 0.1981 0.6106 0.3855; H 0.2487 0.6187 0.8190; H 0.0331 0.6753 0.4550"}, "gas": {"Os(cod)(C7H7F)": {"search": "The learned potential OrbMol-v2 relaxed 16 shaken starts, with any groups turned, and no other isomer tried. DFT relaxed the shape that it has in the crystal's start, and the potential's lowest. The first ended lower, by 2.9 kJ/mol. One ring was then turned halfway to its next atom and it was relaxed again, which gained under 0.3 kJ/mol, if anything.", "ligand_atoms_at_bonding_distance": "Os has 10 C", "dipole_D": 2.91, "symmetry_within_0.3_Å": {"symmetry_number": 1, "is_chiral": true}, "lowest_modes_cm-1": "41 78 113 127 139 166 168 193 242 250 272 300", "structure_Å": "Os 0.063 -0.034 0.003; F 2.279 1.473 -1.956; C 1.316 -2.786 1.712; C -2.102 1.705 -1.349; C -2.246 1.231 1.710; C -2.828 0.364 -1.153; C -2.401 -0.292 1.849; C -0.889 1.828 -0.440; C -0.944 1.590 0.988; C -1.863 -0.721 -0.669; C -1.685 -1.035 0.732; C 2.133 0.714 0.301; C 1.495 -0.753 -1.587; C 1.909 -0.363 1.235; C 1.244 -1.805 -0.633; C 2.013 0.456 -1.084; C 1.536 -1.648 0.757; H 2.241 -3.378 1.814; H 1.034 -2.420 2.710; H 0.526 -3.462 1.355; H -2.792 2.563 -1.208; H -1.741 1.770 -2.390; H -2.248 1.698 2.708; H -3.105 1.668 1.175; H -3.285 0.045 -2.103; H -3.663 0.467 -0.441; H -3.469 -0.588 1.899; H -1.950 -0.614 2.803; H -0.172 2.592 -0.776; H -0.249 2.185 1.595; H -1.764 -1.570 -1.360; H -1.496 -2.093 0.968; H 2.435 1.707 0.640; H 1.363 -0.901 -2.659; H 2.071 -0.196 2.301; H 0.845 -2.759 -0.988"}}}, "run_times": ["r²SCAN single point on a molecule, to choose its spin, in VASP (36 atoms): 54 s on 16 vCPUs (Intel Xeon).", "rev-vdW-DF2 relaxation of a crystal and its cell in VASP (144 atoms): 1,366 s on 16 vCPUs (AMD EPYC).", "rev-vdW-DF2 force constants of a crystal by finite differences in VASP, 10 runs (288 atoms): 2,130 to 3,759 s each on 32 vCPUs (AMD EPYC, Intel Xeon).", "phonons and free energies from the force constants, in Phonopy (144 atoms): 5 s on 4 vCPUs (Intel Xeon).", "single points on a crystal, up to r²SCAN+rVV10, in VASP (144 atoms): 747 s on 16 vCPUs (AMD EPYC).", "single points on a crystal, up to PBE0, in VASP (144 atoms): 2,448 s on 32 vCPUs (AMD EPYC).", "rev-vdW-DF2 single point on a molecule in its crystal's shape, in VASP (36 atoms): 100 s on 16 vCPUs (AMD EPYC).", "a search of a molecule's shapes, with the learned potential OrbMol-v2 (36 atoms): 74 s on 8 vCPUs (AMD EPYC).", "rev-vdW-DF2 relaxation of a molecule in VASP, 3 runs (36 atoms): 917 to 1,660 s each on 16 vCPUs (AMD EPYC, Intel Xeon).", "rev-vdW-DF2 force constants of a molecule by finite differences in VASP, 5 runs (36 atoms): 1,520 to 1,759 s each on 16 vCPUs (AMD EPYC, Intel Xeon).", "single points on a molecule, up to r²SCAN+rVV10, in VASP (36 atoms): 278 s on 16 vCPUs (AMD EPYC).", "single points on a molecule, up to PBE0, in VASP (36 atoms): 194 s on 16 vCPUs (AMD EPYC)."]}